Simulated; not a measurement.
{"formula": "Ba2LaTaO6", "space_group": "C2/m", "property": "point defect", "of": {"defect": "Ba vacancy"}, "method": {"name": "r²SCAN supercell at one k-point, searched from several starting structures in PBEsol, corrected for its size, and set against HSE06's band edges", "program": "VASP 6.6.1, with our DFT code for the band edges and the permittivity, and pydefect 0.10.1 for the correction", "known_error": "This sort of defect wasn't checked systematically, but donors' levels deeper than 0.1 eV were 0.4 eV from measured ones on average, and anion vacancies' 0.6 eV, and localised holes were up to 0.8 eV too deep; formation energies were 0.5 eV off for Schottky and Frenkel pairs, nearly all in halides, and a like calculation of neutral oxygen vacancies was 0.8 eV off."}, "notes": ["Charges from +2 to −2 were calculated, in a supercell of 60 atoms whose images lie 10.5 Å apart. There, at one mean-value k-point, away from Γ, VASP relaxed 39 defect structures with PBEsol, and then, with r²SCAN, the best at each charge that the defect held. A relaxation stops, often at its first step in the second functional, once it is predicted to gain under 4 meV more in the first or 8 meV in the second, and that gain is counted. One that runs out of steps may have up to 50 meV left. The size correction (after Kumagai and Oba) uses a static permittivity of 30 to 48 by axis.", "In such a compound of Ta, HSE06's gap may be too wide as well as too narrow, and the levels' depths err with it. The edges' error also passes into the formation energies of charged states, and of those with a shallow or localised carrier.", "The remaining notes are on the crystal's structure and ground state.", "In a wide-gap oxide of Ti, V, Nb, Ta, Mo or W, the gap in r²SCAN is typically 0 to 15% below the measured edge of absorption, by our tests."], "caution": "Some of these results are doubtful; see the notes after them.", "values": {"host_band_gap_eV": 5.1, "stable_charges": [2, -1, -2], "further_charges_may_be_stable": true, "transition_levels": [{"charges": "+2/-1", "above_valence_band_eV": 0.73, "below_conduction_band_eV": 4.36}, {"charges": "-1/-2", "above_valence_band_eV": 1.13, "below_conduction_band_eV": 3.97, "kind": "hole localised at the defect"}], "formation_energy_with_fermi_level_at_valence_band_top_eV": {"+2": 1.92, "0": 3.41, "-1": 4.11, "-2": 5.24}, "formation_energy_with_fermi_level_in_mid_gap_eV": 0.15, "growth_for_these_energies": {"favours_the_defect": "most", "chemical_potentials_from_elements_at_0_K_eV": {"Ba": -5.01}, "in_equilibrium_with": ["O₂ gas at 1000 K and 1 bar", "solid Ba₅Ta₄O₁₅ from the Materials Project", "solid La₃TaO₇ from the Materials Project"]}, "opposite_growth": {"chemical_potentials_from_elements_at_0_K_eV": {"Ba": -0.13}, "in_equilibrium_with": ["elemental Ta", "solid BaO from the Materials Project", "solid BaLa₂O₄ from the Materials Project"], "adds_to_formation_energy_eV": 4.88}, "unpaired_electrons": {"+2": 0, "-1": 1, "-2": 0}, "capture_of_a_carrier": {"charge_before": -1, "captures": "electron", "zero_phonon_line_eV": 3.97, "relaxation_energy_eV": 1.43, "mean_phonon_energy_meV": 54, "huang_rhys_factor": 26.4, "classical_barrier_to_nonradiative_capture_eV": 1.12, "emission_peak_if_radiative_eV": 2.53, "emission_width_at_300_K_eV": 0.74}}, "structure": {"cell": {"a": 10.533, "b": 6.094, "c": 6.169, "beta": 125.14}, "sites": [["Ba", "4i", 0.2479, 0, 0.7412], ["La", "2a", 0, 0, 0], ["Ta", "2d", 0, 0.5, 0.5], ["O", "4i", 0.2738, 0, 0.2023], ["O", "8j", 0.0394, 0.269, 0.3145]], "relaxed_in": "r²SCAN", "starting_structure": "a calculated one from the Materials Project"}, "ground_state": {"method": "r²SCAN", "program": "our DFT code", "energy_above_hull_meV_per_atom": 0, "magnetic_order": "none"}, "notes_on_the_results": {"notes": ["Aligned by the mean electrostatic potential, HSE06's valence-band top lies 0.72 eV below r²SCAN's, and its conduction-band bottom 0.24 eV above r²SCAN's, whose gap is 4.14 eV with the supercell's settings. These values leave out spin–orbit coupling, which hardly changes the ground state's gap. Unless it is said below, a deep level stays put while those edges move, so its depth changes by that edge's shift.", "The level (+2/−1) is where those two charges cross, but the charge +1 may be stable between them, since its electron might trap itself in so polar a crystal, and no distortion that would trap it was calculated. Whatever that state's energy, the charges +2 and 0 cross 0.75 eV above the valence-band top and 4.35 eV below the conduction-band bottom. At the level (−1/−2) the hole is localised on a pair of O that were 2.75 Å apart. Its energy is taken from the orbital that it empties, in the distorted cell with that orbital filled, since r²SCAN would spread it out, and moves with the valence-band top from r²SCAN to HSE06.", "At a charge of −2, its 9 nearest O (at first 2.70 to 3.28 Å away) move by 0.1 to 0.3 Å outwards. At a charge of +2, its 9 nearest O (at first 2.70 to 3.28 Å away) move by up to 0.5 Å outwards and 0.5 Å inwards, and 4 atoms have between them formed 2 O–O bonds of 1.50 Å. At a charge of −1 the defect has the localised hole. It is shared by two O, which close from 2.75 to 2.26 Å and hold 42% of its orbital each.", "At a charge of 0 it or the atoms near it can rearrange, but the best such structure that was found misses being stable by 0.03 eV where it comes nearest: its 9 nearest O (at first 2.70 to 3.28 Å away) move by up to 0.4 Å outwards and 0.5 Å inwards, and two O have formed a bond of 1.50 Å.", "At a charge of −1 the defect can capture an electron from the conduction-band bottom, which frees 3.97 eV. The atoms then move, by 4.4 amu^½ Å in mass-weighted distance, and give 1.43 eV to phonons, so the emission peaks at 2.53 eV. Of that relaxation, 0.32 eV is the correction for the cell's size, mostly for the ions' polarisation beyond it. The motion and its forces are only those within the cell. By the forces that set off that motion, the phonons' mean energy is 54 meV, and so the Huang–Rhys factor is 26. That makes the band 0.66 eV wide at half its height in the cold, and 0.74 eV at 300 K. The two states' parabolas cross 1.1 eV up, which is the classical barrier to capture without light. Any error in HSE06's gap passes into these energies. Stiff modes rule the phonons' mean energy, so the Huang–Rhys factor is a lower bound. In our tests in GaN, this method's emission peaks were 0.15 to 0.9 eV too low.", "At a charge of +2 and 0 at least one starting structure didn't settle, or rearranged the whole cell, and is left out. At a charge of 0 or above, the vacancy's holes can bond the anions around it in many ways. So further starting structures brought those anions together, or moved one towards the empty site. The most promising new structures, if any, were also relaxed in r²SCAN, and count where it finds them clearly lower. A still lower one isn't ruled out.", "These further numbers aren't settled. With a calculated band mass of 0.79 free-electron masses, a hydrogen-like model would bind the electron at a charge of +1 by roughly 0.03 eV.", "By this method a hole also traps itself in the perfect crystal, by 0.68 eV, so no more than the rest of its depth binds it to the defect.", "O₂ is taken as no richer than at 1000 K and 1 bar, and all else is at 0 K. With the Fermi level less than 2.48 eV below the conduction-band bottom its energy is below zero, so it would form until it had pushed the Fermi level back."]}, "run_times": {"this_property": ["Our DFT code, r²SCAN single point (10 atoms, 60 k-points): 7 s on 4 vCPUs (AMD EPYC).", "Our DFT code, HSE06 single point with band energies (10 atoms, 3×3×3 k-mesh, bands at 8 k-points): 31 s on 16 vCPUs (AMD EPYC).", "Our DFT code, r²SCAN single point with band energies (10 atoms, 5×5×5 k-mesh, bands at 4 k-points): 15 s on 4 vCPUs (Intel Xeon).", "Our DFT code, r²SCAN DFPT Γ-point phonons, permittivity and Born charges with their ground state (10 atoms, 60 k-points, further k-points of its own for the field's response): 18 s on 16 vCPUs (AMD EPYC).", "pydefect, finite-size charge corrections, 33 runs: 2 to 5 s each on 4 vCPUs, summing to 87 s.", "Its runs, timed or not, include those on the perfect crystal, and any on an element, but not those behind its hull of competing phases."]}}